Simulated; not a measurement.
{"formula": "NaYMgWO6", "space_group": "P2_1", "property": "relaxed structure and formation energy", "method": {"name": "r²SCAN", "program": "dft", "known_error": "On oxides and halides in our tests, it missed measured formation enthalpies by 0.07 eV per atom and volumes by 1% on average. Its competing phases and elements may have used one too. Put on one zero, their energies agreed within 0.13 meV per atom in nine of ten, but about one magnetic run in fifty ended in another state."}, "notes": ["A learned potential took the relaxation's first steps, and DFT finished it. No distortion of lower symmetry was looked for, except any that an order of spins or orbitals brings, so the crystal may be unstable against one.", "The values with spin–orbit coupling rest on a further run, with no atom moved. All the others leave it out.", "The hull is built from a list of measured and predicted phases of these elements, in the same method. Most of those were relaxed by a learned potential and then loosely by DFT, which in a few left the potential's cell as it was.", "In our tests the cohesive energies of 22 transition metals missed by 0.4 eV per atom on average, and a compound carries its elements' errors in proportion.", "A label such as O1 counts that element's sites, in the structure's order.", "Our list of phases has no other structure of this formula, so none was compared.", "In a wide-gap oxide of Ti, V, Nb, Ta, Mo or W, the gap in r²SCAN is typically 0 to 15% below the measured edge of absorption, by our tests."], "values": {"formation_energy_eV_per_atom": -2.921, "energy_above_hull_meV_per_atom": 0, "cohesive_energy_eV_per_atom": 6.11, "band_gap_eV": 4.0, "gap_is_direct": false, "least_direct_gap_eV": 4.05, "density_g_per_cm3": 6.05, "volume_Å3_per_atom": 11.41, "magnetic_order": "none", "formation_energy_with_spin_orbit_eV_per_atom": -2.916, "band_gap_with_spin_orbit_eV": 3.91, "least_direct_gap_with_spin_orbit_eV": 3.96, "dimensions_of_bonding": 3, "is_polar": true, "nearest_neighbours_Å": {"W–O": 1.82, "Mg–O": 2.05, "Y–O": 2.25, "Na–O": 2.3}, "neighbours": {"Na": "8 O (4 at 2.30 to 2.44 and 4 at 2.82 to 2.86 Å) [2 more O at 3.08 to 3.13 Å]", "Y": "8 O at 2.25 to 2.54 Å [1 more O at 3.19 Å]", "Mg": "6 O at 2.05 to 2.13 Å [MgO₆ octahedron, angles 82 to 97°]", "W": "6 O at 1.82 to 2.09 Å [WO₆ octahedron, uneven bonds, angles 81 to 97°]", "O1 and O2": "1 W at 1.85 to 1.87 Å, 1 Mg at 2.05 to 2.09 Å, 2 Na (1 at 2.31 to 2.34 and 1 at 2.82 to 2.83 Å) and 1 Y at 2.52 to 2.54 Å", "O3": "1 Mg at 2.08 Å, 1 W at 2.09 Å and 2 Y at 2.25 and 2.31 Å", "O4": "1 W at 1.82 Å, 1 Mg at 2.06 Å and 2 Na at 2.30 and 2.44 Å", "O5 and O6": "1 W at 1.96 to 2.00 Å, 1 Mg at 2.06 to 2.13 Å, 2 Y at 2.30 to 2.45 Å and 1 Na at 2.83 to 2.86 Å"}, "shortest_distances_of_other_pairs_Å": {"Y–Mg": 3.14, "Na–W": 3.15, "Y–W": 3.17, "Na–Mg": 3.18, "Y–Y": 3.73, "Mg–W": 3.76, "Na–Na": 3.81, "Na–Y": 3.92}, "lowest_mixture_of_other_formulas": [{"formula": "Y2WO6", "space_group": "P2/c", "share_of_atoms": 0.45, "formation_energy_eV_per_atom": -3.321, "structure_is_from": "the Materials Project"}, {"formula": "Na2WO4", "space_group": "Fd-3m", "share_of_atoms": 0.35, "formation_energy_eV_per_atom": -2.339, "structure_is_from": "the Materials Project"}, {"formula": "MgO", "space_group": "Fm-3m", "share_of_atoms": 0.2, "formation_energy_eV_per_atom": -2.973, "structure_is_from": "the Materials Project"}], "energy_above_that_mixture_meV_per_atom": -14}, "structure": {"cell": {"a": 5.334, "b": 5.499, "c": 7.782, "beta": 90.32}, "sites": [["Na", "2a", 0.2471, 0, 0.0013], ["Y", "2a", 0.2636, 0.0967, 0.5007], ["Mg", "2a", 0.2499, 0.5414, 0.7527], ["W", "2a", 0.2392, 0.5346, 0.2363], ["O", "2a", 0.0529, 0.2153, 0.778], ["O", "2a", 0.075, 0.2346, 0.2172], ["O", "2a", 0.1469, 0.5009, 0.4955], ["O", "2a", 0.3272, 0.5637, 0.0117], ["O", "2a", 0.4418, 0.8129, 0.3132], ["O", "2a", 0.4665, 0.8375, 0.6868]], "relaxed_in": "r²SCAN", "before_relaxation": {"source": "a calculated one from the Open Quantum Materials Database", "space_group": "P2_1", "cell": {"a": 5.336, "b": 5.483, "c": 7.776, "beta": 90.32}, "sites": [["Na", "2a", 0.2482, 0, 0.0012], ["Y", "2a", 0.2638, 0.0953, 0.501], ["Mg", "2a", 0.25, 0.5404, 0.7526], ["W", "2a", 0.2388, 0.534, 0.2352], ["O", "2a", 0.056, 0.216, 0.7801], ["O", "2a", 0.0741, 0.2306, 0.2163], ["O", "2a", 0.1478, 0.5028, 0.4963], ["O", "2a", 0.3291, 0.5642, 0.0089], ["O", "2a", 0.4432, 0.815, 0.3121], ["O", "2a", 0.4649, 0.8356, 0.6873]]}}, "notes_on_the_results": {"notes": ["Through its 8 O, Na shares faces with 1 Mg and 1 W, edges with 2 Na, 2 Y, 2 Mg and 2 W, and corners with 2 Na, 4 Y, 1 Mg and 1 W. Through its 8 O, Y shares faces with 1 Mg and 1 W, edges with 2 Na, 2 Y, 2 Mg and 2 W, and corners with 4 Na, 2 Y, 1 Mg and 1 W. Through its 6 O, Mg shares faces with 1 Na and 1 Y, edges with 2 Na and 2 Y, and corners with 1 Na, 1 Y and 6 W. Through its 6 O, W shares faces with 1 Na and 1 Y, edges with 2 Na and 2 Y, and corners with 1 Na, 1 Y and 6 Mg.", "The formation energy is relative to bcc Na, hcp Y (ferromagnetic in r²SCAN, unlike the real metal; the moments lower that metal by about 40 meV per Y atom), hcp Mg, bcc W and O₂ molecules.", "No moments survive from a start with parallel spins.", "The band gap is indirect, from the zone-boundary point k = (0, 0, 0.5) to Γ. The least direct gap lies at Γ. Here k is in the reciprocal axes of the conventional cell."]}, "run_times": {"relaxation_and_ground_state": ["The learned potential PET-MAD, first guess at the structure, which DFT may not use (20 atoms): 15 s on 4 vCPUs (AMD EPYC).", "r²SCAN single point, 2 runs (20 atoms): 11 s (24 k-points) and 39 s (36 k-points, spin-polarised) on 4 vCPUs (AMD EPYC).", "r²SCAN single point (20 atoms, 180 k-points): 15 s on 16 vCPUs (AMD EPYC).", "r²SCAN relaxation (20 atoms, 36 k-points, 5 steps): 13 s on 16 vCPUs (AMD EPYC).", "r²SCAN single point with band energies (20 atoms, 36 k-points, bands at 97 k-points): 13 s on 16 vCPUs (AMD EPYC).", "r²SCAN single point with band energies (20 atoms, 36 k-points, bands at 25 k-points): 23 s on 4 vCPUs (AMD EPYC).", "r²SCAN+SOC single point with band energies (20 atoms, 24 k-points, bands at 13 k-points): 15 s on 16 vCPUs (AMD EPYC).", "Together these used 21 vCPU-minutes."]}}